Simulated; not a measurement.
{"formula": "SrBi2Nb2O9", "space_group": "Cmc2_1", "property": "surface energy and band edges", "of": {"face": "(1 1 0)", "termination": "O, with O at 0.92 Å, Bi at 1.04 Å and NbO at 1.48 Å beneath it as cut"}, "method": {"name": "r²SCAN on a slab, with HSE06 for the band edges that are marked so", "program": "dft", "known_error": "In our tests on ten faces, ionisation energies were on average 0.4 eV off in HSE06 and 0.8 in r²SCAN, and up to 1.1 and 1.7 too low (MgO), and seven faces' affinities 0.3 and 0.4 eV off on average, and up to 0.9 and 1.2; the surface energy is untested."}, "notes": ["The band edges are the crystal's own, and leave out the face's states in the gap.", "The cut isn't flat, but goes round some atoms.", "The cut breaks 8.4 Sr–O (2.53 to 2.70 Å), 5.6 Bi–O (2.23 to 2.67 Å) and 5.6 Nb–O (2.08 Å) bonds per nm², for the two new faces together.", "The slab is bare and stoichiometric. A learned potential (PET-OMat) chose its cut and starting positions, from which r²SCAN relaxed it, with its middle held. A reconstruction may have been missed."], "structure": {"cell": {"a": 24.981, "b": 5.573, "c": 5.591}, "sites": [["Sr", "4a", 0, 0.25, 0], ["Bi", "8b", 0.1998, 0.2188, 0.078], ["Nb", "8b", 0.0835, 0.2504, 0.4966], ["O", "4a", 0, 0.297, 0.4636], ["O", "8b", 0.0675, 0.0188, 0.7378], ["O", "8b", 0.0847, 0.4754, 0.1987], ["O", "8b", 0.1567, 0.1833, 0.4613], ["O", "8b", 0.2501, 0.479, 0.2829]], "relaxed_in": "r²SCAN", "starting_structure": "a calculated one from the Materials Project", "slab": {"atoms": 84, "thickness_A": 16.3, "surface_cell": {"a": 5.59, "b": 12.8, "gamma": 90.0}}}, "values": {"surface_energy_J_per_m2": 0.99, "ionisation_energy_eV": 6.79, "electron_affinity_eV": 3.97, "ionisation_energy_hse06_eV": 7.36, "electron_affinity_hse06_eV": 3.72, "gap_at_face_eV": 2.65, "filled_surface_states_above_valence_top_eV": 0.17, "tensile_surface_stress_averaged_over_directions_N_per_m": -0.2, "outer_atoms_move_out_from_slab_middle_A": {"O": -0.35}}, "ground_state": {"method": "r²SCAN", "program": "dft", "energy_above_hull_meV_per_atom": 0, "magnetic_order": "none"}, "notes_on_the_results": {"notes": ["The values leave out spin–orbit coupling, which takes the crystal's gap from 2.82 to 2.84 eV, and can move both band edges.", "Another cut of this face gives 1.01 J/m².", "The remaining notes are on the crystal's structure and ground state.", "Without spin–orbit coupling, a wide gap in r²SCAN of an oxide of Bi is typically within about 10% of the measured edge of absorption."]}, "run_times": {"this_property": ["The learned potential PET-OMat, first guess at the structure, which DFT may not use (28 atoms): 8 s on 4 vCPUs (Intel Xeon).", "The learned potential PET-OMat, screening and relaxations of candidate slabs, 4 runs: from 2.3 min (at most 128 atoms, 1 face) to 8.3 min (at most 128 atoms, 13 faces) on 16 vCPUs, summing to 18 min.", "r²SCAN relaxation in a fixed cell (56 atoms, 6 k-points, cell with vacuum, 10 steps): 5 s on one H100 GPU.", "r²SCAN relaxation in a fixed cell (56 atoms, 6 k-points, cell with vacuum, 10 steps): 83 s on 16 vCPUs (AMD EPYC).", "r²SCAN single point, 3 runs: from 80 s (28 atoms, 40 k-points) to 2.3 min (56 atoms, 8 k-points, cell with vacuum) on 4 vCPUs (Intel Xeon), summing to 4.9 min.", "r²SCAN relaxation in a fixed cell, 6 runs (cell with vacuum): from 16 s (28 atoms, 9 k-points, 6 steps) to 3.5 min (140 atoms, 6 k-points, 13 steps) on 16 vCPUs (AMD EPYC), summing to 7.9 min.", "r²SCAN single point, 5 runs (cell with vacuum): from 25 s (56 atoms, 16 k-points) to 73 s (140 atoms, 8 k-points) on 16 vCPUs (AMD EPYC), summing to 3.8 min.", "r²SCAN single point, 6 runs: from 21 s (28 atoms, 9 k-points, cell with vacuum) to 36 s (56 atoms, 3 k-points, cell with vacuum) on 4 vCPUs (AMD EPYC), summing to 3.0 min.", "r²SCAN single point with band energies, 4 runs (cell with vacuum): from 61 s (56 atoms, 16 k-points, bands at 28 k-points) to 5.0 min (140 atoms, 8 k-points, bands at 18 k-points) on 16 vCPUs (AMD EPYC), summing to 9.4 min.", "r²SCAN single point with band energies (28 atoms, 36 k-points, bands at 1 k-point): 23 s on 4 vCPUs (AMD EPYC).", "HSE06 single point (28 atoms, 36 k-points): 54 s on 16 vCPUs (AMD EPYC).", "HSE06 single point with band energies (28 atoms, 36 k-points, bands at 1 k-point): 72 s on 16 vCPUs (AMD EPYC).", "HSE06 single point, 3 runs (cell with vacuum): from 54 s (28 atoms, 9 k-points) to 98 s (56 atoms, 3 k-points) on 16 vCPUs, summing to 4.0 min.", "Together these used 13 vCPU-hours and 5 s of an H100.", "These runs were for 4 cuts of its faces together."]}}